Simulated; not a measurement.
{"formula": "Ti5Mn4Rh", "space_group": "P4/mmm", "property": "magnetocrystalline anisotropy and orbital moments", "method": {"name": "r²SCAN with spin–orbit coupling, in the projected form, by second variation, summed by tetrahedra", "program": "dft", "known_error": "On 20 ferromagnetic metals in our tests, given their measured structures and orders, it had the measured easy direction for 16 and the anisotropy constant within a factor of two for 10, but another order can reverse its sign. r²SCAN has no unique form for spins that can tilt. On 60 random magnets with small cells, in the DFT code but with smearing, older PAW data and coarser k-meshes, the spin–orbit part in its multicollinear form, which we trust less, differed from the projected form's by a median of 21%, and had the other sign for 6. In the projected form, second variation came within 10% of self-consistent runs for 56 of the 58 of those that had both."}, "notes": ["The anisotropy is for 0 K, and includes the dipolar energy. We haven't tested the orbital moments against measurements.", "The remaining notes are on the crystal's structure and ground state.", "r²SCAN can give a metal moments that are too large, or that the real one lacks, and can choose the wrong order."], "caution": "The crystal's structure or ground state is in some doubt; see the notes after the results.", "values": {"anisotropy_constant_MJ_per_m3": 0.042, "anisotropy_energy_meV_per_magnetic_atom": 0.0091, "easy_axis": "c", "direction_is_clear_of_the_k_point_error": false, "orbital_moments_μB": {"spins along c": {"Ti1": -0.009, "Ti2": -0.009, "Ti3": -0.002, "Mn1": 0.011, "Mn2": 0.014}, "spins along a": {"Ti1": -0.01, "Ti2": -0.01, "Ti3": -0.003, "Mn1": 0.01, "Mn2": 0.011}}}, "structure": {"cell": {"a": 3.01, "c": 15.162}, "sites": [["Ti", "1a", 0, 0, 0], ["Ti", "2g", 0, 0, 0.204], ["Ti", "2g", 0, 0, 0.3931], ["Mn", "2h", 0.5, 0.5, 0.0998], ["Mn", "2h", 0.5, 0.5, 0.3001], ["Rh", "1d", 0.5, 0.5, 0.5]], "relaxed_in": "r²SCAN", "starting_structure": "a calculated one from the Open Quantum Materials Database"}, "ground_state": {"method": "r²SCAN", "program": "dft", "energy_above_hull_meV_per_atom": 4, "magnetic_order": "antiferromagnetic", "kind_of_order_is_decided_in_this_method": false}, "notes_on_the_results": {"notes": ["In the calculated order, spins are parallel out to 6.02 Å, and opposed in all of the Mn2–Mn2 pairs at 6.06 Å and in none at 6.73 Å. An element's sites are numbered as they come in the structure. The real crystal's pattern can be another.", "Spin–orbit coupling is added to the collinear state by second variation. In r²SCAN the spin moments within atomic spheres are Ti1 ±0.87, Ti2 ±0.60, Ti3 ±0.21, Mn1 ±2.29, Mn2 ±0.70 μB. The magnetic atoms are taken to be those of Mn1 and Mn2.", "The easy axis comes out as c. Spins at right angles to it, along a, cost 0.0091 meV per magnetic atom more, so K = 0.042 MJ/m³, to within about 0.027 from the k-points and how they are summed. K is too near its error, so which direction is easier isn't settled.", "In meV per magnetic atom, the energy along a less that along c is made of +0.0092 from spin–orbit coupling in second variation with smearing, +0.0117 from removing the smearing and −0.0119 from the dipolar fields between the atoms (without a sample's shape). Half the change in each element's spin–orbit energy is Ti +0.0006, Mn +0.0070, Rh +0.0021. That splits what two elements cause together equally between them, and would add up to the first part if second order were exact. The shares leave out what removing the smearing adds, so they are at best a rough guide to which element causes the anisotropy.", "Orbital moments are means over a site's atoms, projected on orthogonalised (Löwdin) atomic orbitals, in second variation, and positive where parallel to the atom's spin.", "The dipolar part is summed over the spin density of the run without spin–orbit coupling. It leaves out each atom's field on itself, taking an atom to be all the points that lie nearest to it. With touching spheres as the atoms, it would be −0.0115 meV per magnetic atom, in place of −0.0119.", "In its projected form, r²SCAN sees the spin density only along the direction that is being tested, so a tilt of the spins away from that direction has no exchange field.", "The finest k-mesh has 1,296 points. The directions' energies are summed on it by tetrahedra, which have no smearing but converge more slowly with the k-mesh. The density, the spin and orbital moments and the elements' shares have a Gaussian smearing of 0.1 eV. The PAW data and the cutoff, of 528 eV, are the defaults of the DFT code.", "The remaining notes are on the crystal's structure and ground state.", "The magnetic order is undecided, since the lowest states are too close to rank with confidence."]}, "run_times": {"this_property": ["r²SCAN single point (20 atoms, 162 k-points, spin-polarised): 69 s on 8 vCPUs (Intel Xeon).", "NumPy and SciPy, dipolar sum over the spin density: 15 s on 8 vCPUs (Intel Xeon).", "r²SCAN single point with force-theorem magnetic anisotropy, continued from the converged state, 2 runs (20 atoms, 162 k-points, spin-polarised): 3.2 min and 10 min (1,296-point k-mesh for the non-self-consistent bands) on 8 vCPUs (Intel Xeon).", "Together these used 2.0 vCPU-hours."]}}